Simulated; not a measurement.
{"formula": "KRhO2", "space_group": "P6_3/mmc", "property": "electric field gradients and quadrupole couplings", "method": {"name": "r²SCAN", "program": "dft", "known_error": "In our tests on 74 crystals, 83 quadrupole couplings of various elements lay typically 10% from the measured ones, and within 25% four times in five, though small ones can be far off."}, "notes": ["The gradients are for atoms at rest. Vzz is the tensor's principal value of largest size. A coupling is the size of eQVzz/h, for the isotope's tabulated quadrupole moment Q (Stone, IAEA, INDC(NDS)-0833, 2021).", "The remaining notes are on the crystal's structure and ground state.", "In our tests on compounds of Rh, Ir, Pd, Pt or Au with oxygen or a halogen, the gap in r²SCAN was typically 30 to 50% narrower than HSE06's, which may itself be too wide."], "values": {"sites": {"K": {"Vzz_1e21_V_per_m2": -5.42, "asymmetry": 0.0, "Vzz_axis": "along c", "isotope": "39K", "quadrupole_coupling_size_MHz": 7.91, "highest_NQR_line_MHz": 3.95}, "Rh": {"Vzz_1e21_V_per_m2": -1.65, "asymmetry": 0.0}, "O": {"Vzz_1e21_V_per_m2": -5.42, "asymmetry": 0.0, "isotope": "17O", "quadrupole_coupling_size_MHz": 3.36, "highest_NQR_line_MHz": 1.01}}}, "structure": {"cell": {"a": 3.191, "c": 11.394}, "sites": [["K", "2c", "1/3", "2/3", 0.25], ["Rh", "2a", 0, 0, 0], ["O", "4f", "1/3", "2/3", 0.5851]], "relaxed_in": "r²SCAN", "starting_structure": "a calculated one from the Open Quantum Materials Database"}, "ground_state": {"method": "r²SCAN", "program": "dft", "energy_above_hull_meV_per_atom": 0, "magnetic_order": "none"}, "run_times": {"this_property": ["r²SCAN single point with electric field gradients (8 atoms, 576 k-points): 11 s on 4 vCPUs (Intel Xeon)."]}}